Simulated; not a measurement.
{"formula": "V3F10", "space_group": "Pmma", "property": "electric field gradients and quadrupole couplings", "method": {"name": "r²SCAN+U (U = 1 eV on V)", "program": "dft", "known_error": "In our tests on 74 crystals, none a known magnet or with a U, 83 quadrupole couplings lay typically 10% from the measured ones, but small ones can be far off, and in four salts with nearly degenerate d orbitals Fe's Mössbauer splittings were mostly 1.6 to 3 times too large."}, "notes": ["The gradients are for atoms at rest. Vzz is the tensor's principal value of largest size. A coupling is the size of eQVzz/h, for the isotope's tabulated quadrupole moment Q (Stone, IAEA, INDC(NDS)-0833, 2021). A site's number counts its element's sites in the structure's order.", "The gradients are those of the magnetic state, whose order, uneven filling of the orbitals or slight distortion can give a site a gradient or an asymmetry that the structure's symmetry forbids. Where it makes a site's atoms differ, the largest is given. An NQR line leaves out the hyperfine field of that order, which would split it.", "The remaining notes are on the crystal's structure and ground state.", "r²SCAN+U can choose the wrong magnetic order, or give one to a crystal that really has none."], "caution": "The crystal's structure or ground state is in some doubt; see the notes after the results.", "structure": {"cell": {"a": 7.481, "b": 7.089, "c": 6.324}, "sites": [["V", "2a", 0, 0, 0], ["V", "4h", 0, 0.2736, 0.5], ["F", "2c", 0, 0, 0.5], ["F", "2e", 0.25, 0, 0.0798], ["F", "4j", 0.0504, 0.5, 0.6656], ["F", "4k", 0.25, 0.2709, 0.4226], ["F", "8l", 0.0508, 0.1904, 0.8016]], "relaxed_in": "r²SCAN+U (U = 1 eV on V)", "starting_structure": "a calculated one from the Materials Project"}, "values": {"sites": {"V1": {"Vzz_1e21_V_per_m2": -7.06, "asymmetry": 0.52, "Vzz_axis": "at 71° to its shortest bond (to F)", "isotope": "51V", "quadrupole_coupling_size_MHz": 8.88, "highest_NQR_line_MHz": 1.85}, "V2": {"Vzz_1e21_V_per_m2": -9.67, "asymmetry": 0.05, "Vzz_axis": "towards a neighbouring F", "isotope": "51V", "quadrupole_coupling_size_MHz": 12.2, "highest_NQR_line_MHz": 2.6}, "F1": {"Vzz_1e21_V_per_m2": 14.1, "asymmetry": 0.31}, "F2": {"Vzz_1e21_V_per_m2": 11.1, "asymmetry": 0.17}, "F3": {"Vzz_1e21_V_per_m2": 8.6, "asymmetry": 0.74}, "F4": {"Vzz_1e21_V_per_m2": 11.2, "asymmetry": 0.12}, "F5": {"Vzz_1e21_V_per_m2": 11.3, "asymmetry": 0.05}}}, "ground_state": {"method": "r²SCAN+U", "program": "dft", "energy_above_hull_meV_per_atom": 55, "magnetic_order": "ferromagnetic", "kind_of_order_is_decided_in_this_method": false}, "notes_on_the_results": {"notes": ["By Löwdin's projections, V1's d orbitals hold 2.98 electrons, and dxy + dx²−y² − (dxz + dyz)/2 − dz² is −0.54, with z along the axis of Vzz; V2's d orbitals hold 2.99 electrons, and dxy + dx²−y² − (dxz + dyz)/2 − dz² is −0.59, with z along the axis of Vzz. These counts move charge from anions to cations, so they compare only between sites with like neighbours, and to about 0.03 electron. A positive imbalance makes Vzz more positive, but uneven p orbitals, which aren't counted, often outweigh it.", "At F1, F2, F3, F4 and F5, a coarser mesh of k-points may change the gradient by up to a quarter, or by 0.04 × 10²¹ V/m² where it is small.", "The remaining notes are on the crystal's structure and ground state.", "The crystal's relaxation began in space group P222_1 with 26 atoms in the primitive cell, and ended within 0.03 Å of the higher symmetry of space group Pmma.", "The magnetic order is undecided, since the lowest states are too close to rank with confidence.", "The electrons with a U may settle in several states, and this is the lowest that a search found in this cell.", "The ground state's Fermi level lies about 0.4 eV below a gap of about 0.6 eV, with 2 holes between them for every 26 atoms.", "The crystal comes out as a metal with its U, which suits insulators: a U favours moments, and an order of charges or orbitals that would open a gap can be missed."]}, "run_times": {"this_property": ["r²SCAN+U single point with electric field gradients, 2 runs (26 atoms, spin-polarised): 47 s (160 k-points) and 76 s (300 k-points) on 16 vCPUs (AMD EPYC).", "r²SCAN+U single point (26 atoms, 256 k-points, spin-polarised): 59 s on 16 vCPUs (AMD EPYC).", "Together these used 49 vCPU-minutes."]}}